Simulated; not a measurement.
{"formula": "C2H10CdCl4N2", "space_group": "P2_1/c", "property": "spin–orbit splittings at the band edges", "method": {"name": "r²SCAN with spin–orbit coupling", "program": "dft", "known_error": "In our tests on 11 semiconductors with no atom heavier than tellurium, r²SCAN's split-off energies were typically 5% under the measured ones (in Carrier and Wei, arXiv:cond-mat/0403409), while its gaps are usually too narrow, and its spin splittings have had only one test against measurement (Sakano et al., arXiv:1205.3005)."}, "notes": ["The bands, and so the gap, were made self-consistent with spin–orbit coupling, with no atom moved.", "The crystal has an inversion, which with time reversal keeps every level twofold, so no band's spins are split.", "Coordinates of k are in the reciprocal axes of the conventional cell.", "The remaining notes are on the crystal's structure and ground state.", "The gap in r²SCAN+rVV10 is typically 20 to 30% too narrow, by our tests."], "structure": {"cell": {"a": 8.602, "b": 7.313, "c": 7.235, "beta": 92.7}, "sites": [["N", "4e", 0.2823, 0.0192, 0.4725], ["H", "4e", 0.1923, 0.55, 0.0321], ["H", "4e", 0.2698, 0.4933, 0.8302], ["H", "4e", 0.2714, 0.1575, 0.5016], ["H", "4e", 0.4392, 0.6979, 0.0125], ["H", "4e", 0.4401, 0.535, 0.1944], ["Cd", "2a", 0, 0, 0], ["C", "4e", 0.4349, 0.5521, 0.0443], ["Cl", "4e", 0.0397, 0.7029, 0.2041], ["Cl", "4e", 0.2967, 0.0498, 0.0296]], "relaxed_in": "r²SCAN+rVV10", "starting_structure": "a measured one from the Crystallography Open Database"}, "values": {"r²SCAN_gap_without_the_coupling_eV": 4.0, "r²SCAN_gap_with_the_coupling_eV": 4.0, "valence_top_at": "zone-boundary point k = (0.5, 0, 0)", "conduction_bottom_at": "Γ", "valence_spin_splitting_meV": 0, "valence_spin_splitting_coefficient_α_eV_Å": 0, "conduction_spin_splitting_meV": 0, "conduction_spin_splitting_coefficient_α_eV_Å": 0}, "ground_state": {"method": "r²SCAN+rVV10", "program": "dft", "energy_above_hull_meV_per_atom": 59, "magnetic_order": "none"}, "notes_on_the_results": {"notes": ["Without the coupling, neither edge is a threefold level that lies clear of the other bands, so no split-off energy is given."]}, "run_times": {"this_property": ["r²SCAN single point (38 atoms, 24 k-points): 14 s on 4 vCPUs (AMD EPYC).", "r²SCAN single point (38 atoms, 90 k-points): 11 s on 16 vCPUs (AMD EPYC).", "r²SCAN single point with band energies, 2 runs (38 atoms, 24 k-points): 8 s (bands at 20 k-points) and 19 s (bands at 74 k-points) on 16 vCPUs (AMD EPYC).", "r²SCAN+SOC single point with band energies (38 atoms, 24 k-points, with a search for the band edges over many further k-points): 22 s on 16 vCPUs (AMD EPYC).", "Together these used 17 vCPU-minutes."]}}